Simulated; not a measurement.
{"formula": "CaRhGa", "space_group": "Pnma", "property": "plasma frequency and Fermi velocity", "method": {"name": "r²SCAN", "program": "The DFT code and BoltzTraP2 26.3.1", "known_error": "In our tests on 28 metals, its plasma frequencies missed the measured ones by 13% in the median and were mostly too high, most of all in the magnets Fe and FeSn, at 1.7 and 2.6 times the measured."}, "notes": ["BoltzTraP2 interpolated the bands from 1029 irreducible k-points. The sums over the Fermi surface are at 300 K, without spin–orbit coupling. The plasma frequency is Drude's, unscreened. All electrons are taken to have one mean free path λ, which isn't calculated. Correlations that make electrons heavier are left out."], "caution": "The crystal's structure or ground state is in some doubt; see the notes after the results.", "values": {"plasma_frequency_eV": 3.51, "rms_fermi_velocity_1e5_m_per_s": 4.77, "resistivity_times_mean_free_path_1e-16_ohm_m2": 20.4, "lowest_plasma_frequency_eV": 2.35, "highest_plasma_frequency_eV": 4.2, "resistivity_times_mean_free_path_along_best_axis_1e-16_ohm_m2": 14.8, "resistivity_times_mean_free_path_along_worst_axis_1e-16_ohm_m2": 38.3}, "structure": {"cell": {"a": 7.336, "b": 4.421, "c": 7.122}, "sites": [["Ca", "4c", 0.0142, 0.25, 0.1882], ["Rh", "4c", 0.3437, 0.25, 0.9263], ["Ga", "4c", 0.1877, 0.25, 0.603]], "relaxed_in": "r²SCAN", "starting_structure": "a calculated one from the Open Quantum Materials Database"}, "ground_state": {"method": "r²SCAN", "program": "dft", "energy_above_hull_meV_per_atom": 34, "magnetic_order": "none"}, "notes_on_the_results": {"notes": ["The plasma frequency is 4.20 eV along c, 3.72 along b and 2.35 along a, with a root mean square of 3.51. On their own k-mesh, these sums have 0.40 states per eV and atom at the Fermi level.", "The resistivity times λ is 14.8 × 10⁻¹⁶ Ω m² along c, 18.7 along b and 38.3 along a, with a harmonic mean of 20.4.", "The remaining notes are on the crystal's structure and ground state.", "The crystal lies 34 meV per atom above another structure of this formula, one from Alexandria in space group P4/nmm."]}, "run_times": {"this_property": ["r²SCAN single point with band energies, 7 runs (12 atoms, 192 k-points): from 6 s (bands at 69 k-points) to 26 s (bands at 320 k-points) on 16 vCPUs, summing to 2.0 min.", "BoltzTraP2, band interpolation and Boltzmann transport, 4 runs (12 atoms, 8 bands): from 3 s (69 irreducible k-points) to 6 s (1,029 irreducible k-points) on 4 vCPUs (Intel Xeon), summing to 19 s.", "Together these used 33 vCPU-minutes."]}}